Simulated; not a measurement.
{"formula": "RbMgScBr6", "space_group": "P-31c", "property": "lattice thermal conductivity", "of": {"temperature_K": 600}, "method": {"name": "the phonons' Boltzmann equation with three-phonon, four-phonon and isotope scattering, and wave-like tunnelling between branches, on forces from r²SCAN+rVV10", "program": "The DFT code, phono3py 4.13 and FourPhonon 1.3, with our own scripts for the force constants", "known_error": "In our tests near 300 K, some in PBEsol, crystals that were too anharmonic for this method or had imaginary modes came out at 0.3 to 4 times the measured value."}, "notes": ["The crystal is taken as perfectly ordered, and any mixing of its elements on one kind of site, as in a solid solution, would usually lower the conductivity, and greatly if their masses differ widely.", "Wavevectors q are in the reciprocal axes of the conventional cell.", "The remaining notes are on the crystal's structure and ground state.", "The gap of a halide in r²SCAN+rVV10 is typically 25 to 35% too narrow, by our tests."], "caution": "Some of these results are doubtful; see the notes after them.", "values": {"conductivity_W_per_m_K": null}, "structure": {"cell": {"a": 6.862, "c": 14.996}, "sites": [["Rb", "2b", 0, 0, 0], ["Mg", "2c", "1/3", "2/3", 0.25], ["Sc", "2d", "2/3", "1/3", 0.25], ["Br", "12i", 0.0017, 0.3703, 0.6479]], "relaxed_in": "r²SCAN+rVV10", "starting_structure": "a calculated one from the Alexandria database"}, "ground_state": {"method": "r²SCAN+rVV10", "program": "dft", "energy_above_hull_meV_per_atom": 28, "magnetic_order": "none"}, "notes_on_the_results": {"notes": ["The conductivity isn't settled, since in displacements as large as thermal motion's at 600 K the cubic forces are 32.9% of the harmonic ones, and we trust force constants of the lattice at rest only up to 30%. The fitted force constants give no imaginary phonon.", "Its phonons' widths are on average 20.8% of their frequencies, counting none as over 100%, where we trust this perturbation theory only up to 8%. Without four-phonon scattering, whose calculated rates are unsure once they are so high, the mean width would be 13.7%. The solution itself came to 0.36 W/(m K), as a mean over directions. That and the figures below may be far off, and count as no values. In our tests, crystals that were too anharmonic mostly came out at 0.4 to 0.9 times their measured conductivities, but CuI at 4 times. The force constants were fitted to the forces in 78 randomly displaced supercells, with Born charges found by perturbation theory with r²SCAN.", "By direction, the solution came to 0.42 W/(m K) in the plane of a and b, and 0.25 along c.", "The heat capacity is 1.21 MJ/(m³ K). In displacements as large as classical thermal motion's, the cubic forces are 33% of the harmonic ones. The strongest bonds set that figure, which says little of a loosely held atom. Over all the modes, most of which carry little heat, the phonons' widths are on average 20.8% of their frequencies, and would be 13.7% without four-phonon scattering. Four-phonon collisions make 24% of the scattering of those that carry the heat.", "Half of the heat is carried by phonons below 25 cm⁻¹, and nine tenths below 120, in a spectrum that reaches 320 and whose widest gap runs from 150 to 172. Half is carried by free paths of over 1.3 nm, in modes that hold 2.5% of the heat capacity. Half is carried by phonons that are faster than 1.4 km/s, and half by those that live longer than 1.1 ps. These medians follow whichever modes still carry the heat, so more scattering can raise them.", "By frequency, in steps of 50 cm⁻¹ from zero, the shares of the heat are 72, 16, 5, 0, 2 and 5%, with 1% above 300. By branch, counted from the lowest at each wavevector, the first 6 carry 13, 19, 14, 8, 7 and 4%, and the other 48 together 35%.", "These are the 8 modes with the largest shares of the heat on this mesh of 405 wavevectors, each with its number of equivalent wavevectors, its frequency, speed and lifetime, and their joint share: branch 2 at q = (1/9, 0, 1/5), ×12, 12 cm⁻¹, 2.1 km/s, 7.1 ps, 8.0%; branch 2 at q = (1/9, 0, 0), ×6, 13 cm⁻¹, 2.0 km/s, 7.1 ps, 4.4%; branch 3 at q = (0, 0, 1/5), ×2, 9 cm⁻¹, 1.9 km/s, 19 ps, 3.5%; branch 3 at q = (1/9, 0, 0), ×6, 20 cm⁻¹, 3.2 km/s, 2.0 ps, 3.4%; branch 1 at q = (1/9, 0, 1/5), ×12, 9 cm⁻¹, 1.2 km/s, 6.8 ps, 2.7%; branch 4 at q = (1/9, 0, 1/5), ×12, 22 cm⁻¹, 2.4 km/s, 1.6 ps, 2.5%; branch 3 at q = (1/9, 1/9, 0), ×6, 19 cm⁻¹, 1.8 km/s, 4.4 ps, 1.6%; branch 1 at q = (0, 0, 1/5), ×2, 7 cm⁻¹, 1.5 km/s, 15 ps, 1.2%. The modes nearest Γ also stand for the longer waves that the mesh misses, so their shares, and those of the lowest frequencies, depend on the mesh. The four-phonon rates are sampled at random, so the lifetime and share of a mode that is scattered mostly that way can be far off.", "It would be 13% higher without four-phonon scattering, the same with one isotope of each element, and 1% lower by relaxation times, which treat every collision as resisting the flow. Tunnelling between modes gives 66% of it, or 0.24 W/(m K), which is left out of the shares of the heat above. Our own correction for the longest sound waves, which phono3py's mesh samples poorly, gives 4% of the conductivity. In grains of 100 nm, whose walls scatter every phonon, it is 0.36 W/(m K), or 100% as much. That includes 0.24 W/(m K) of tunnelling, which was calculated again with the walls' scattering added to the modes' widths. Of the heat in those grains, tunnelling aside, half is carried below 26 cm⁻¹ and nine tenths below 123, and the lowest three branches carry 43%. With tunnelling, the conductivity within such a grain is 0.41 W/(m K) along a, 0.41 along b and 0.24 along c. Tunnelling isn't calculated again for the mean values without four-phonon scattering and with one isotope of each element, but is held at 0.24 W/(m K).", "By the fitted force constants, the lowest optical mode at Γ is 24 cm⁻¹, moving the atoms mostly perpendicular to c, with 89% of its kinetic energy on Br; and the lowest mode of the waves that double the cell, at M, is 11 cm⁻¹, with 93% of its kinetic energy on Br. Under 40 cm⁻¹ the fit can be off by tens of cm⁻¹, and can hide a weak instability. A mode can be low because its atoms are heavy, so these shares needn't show which atom is held most loosely.", "At 600 K its phonons are strongly damped. Heat then also shifts their frequencies, which is left out, and can change the value by a third or more.", "In its harmonic spectrum, by frozen waves, a mode at Γ or on the zone's boundary is too soft, beside the calculation's noise, to be sure of its frequency or that it's real."]}, "run_times": {"this_property": ["Drawing of randomly displaced supercells: 1 s on 4 vCPUs (AMD EPYC).", "r²SCAN+rVV10 single point, 80 runs: from 5 s (54 atoms, 2 k-points) to 45 s (90 atoms, 2 k-points) on 16 vCPUs, summing to 19 min.", "r²SCAN+rVV10 single point, 2 runs (54 atoms, 1 k-point): 8 s each on 4 vCPUs (AMD EPYC).", "r²SCAN DFPT permittivity and Born charges with their ground state (18 atoms, 32 k-points, further k-points of its own for the field's response): 23 s on 16 vCPUs (Intel Xeon).", "phono3py and FourPhonon, phonon Boltzmann transport with three-phonon scattering and randomly sampled four-phonon processes, after a fit of force constants to given forces (18 atoms, 405 three-phonon q-points): 4.0 min on 16 vCPUs (AMD EPYC).", "Together these used 6.3 vCPU-hours."]}}